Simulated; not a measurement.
{"formula": "Tl3OBr", "space_group": "P6_3/mmc", "property": "refractive index and optical absorption", "method": {"name": "r²SCAN+rVV10 by independent particles, moved to HSE06's gap, without excitons, local fields, phonons or spin–orbit coupling", "program": "dft", "known_error": "In our tests on 54 crystals with direct gaps over 1.2 eV, it missed the refractive index measured below the gap by 3% on average, while Abbe numbers were about a quarter too high, and absorption near the edge was often only half the measured."}, "notes": ["If p, d or f levels of Tl form a band edge, spin–orbit coupling mixes them, which can shrink the spread between polarisations.", "The onsets share the error of HSE06's gap. In our tests on ten halides of Tl or Pb, HSE06 without spin–orbit coupling missed the measured gap by 0.3 eV on average, either way.", "In our tests on five halides of Tl or Pb, HSE06's gap with the coupling was 0.4 to 1.0 eV narrower than the measured one.", "The remaining notes are on the crystal's structure and ground state.", "The gap in r²SCAN+rVV10 is typically 20 to 30% too narrow, by our tests.", "With spin–orbit coupling a gap in r²SCAN+rVV10 is usually too narrow, so it needn't be nearer the real one than the gap without."], "caution": "Some of these results are doubtful; see the notes after them.", "values": {"refractive_index_at_long_wavelengths": 2.67, "electronic_permittivity": 7.15, "refractive_index_at_589_nm": 3.08, "refractive_index_at_589_nm_by_polarisation": {"across c": 3.19, "along c": 2.86}, "birefringence_at_long_wavelengths": 0.208, "birefringence_at_589_nm": 0.323, "abbe_number": null, "onset_of_direct_absorption_at_1_per_μm_eV": 1.86, "onset_above_band_gap_eV": 0.01, "onset_of_direct_absorption_at_10_per_μm_eV": 2.52, "direct_absorption_at_589_nm_per_μm": 4.4, "efficiency_of_an_ideal_solar_cell_0.5_μm_thick_by_direct_absorption_percent": 25.4}, "structure": {"cell": {"a": 6.972, "c": 6.297}, "sites": [["Tl", "6h", 0.8357, 0.6714, 0.25], ["O", "2a", 0, 0, 0], ["Br", "2c", "1/3", "2/3", 0.25]], "relaxed_in": "r²SCAN+rVV10", "starting_structure": "a calculated one, made by putting other elements into a structure from the Materials Project or the Crystallography Open Database and relaxing it with the learned potential PET-OMat"}, "ground_state": {"method": "r²SCAN+rVV10", "program": "dft", "energy_above_hull_meV_per_atom": 10, "magnetic_order": "none"}, "notes_on_the_results": {"notes": ["Every transition is moved up by 0.33 eV, which makes the least direct gap 1.84 eV, as in HSE06. That is also its band gap.", "The transition across r²SCAN+rVV10's least direct gap, at M, is allowed: its Kane energy 2|p|²/m is 2.01 eV, as a mean over polarisations (3.0 across c and 0.00 along c).", "Some polarisation reaches 1 per μm at 1.85 eV, and at 2.43 eV all of them do, a spread of 0.59 eV. By axis, it is first reached at 1.85 eV across c and 2.43 eV along c.", "Up to 9 eV, the mean ε₂, smoothed by 0.1 eV, has peaks of 7.6 at 3.8 eV, 9.9 at 4.8 eV and 7.9 at 6.6 eV.", "Light of 589 nm lies above the direct gap, so the index there is the real part of a complex one, which we haven't tested and which can change fast with the wavelength. The mean index rises by 0.2461 from 656 to 486 nm, for an Abbe number of 8.5, which doesn't count, since the crystal absorbs at or near those wavelengths.", "Sunlight (AM1.5G) offers 18.4 mA/cm² above the band gap of 1.84 eV, of which a film 500 nm thick on a mirror, with no reflection at its front, absorbs 17.8. With only the radiative loss of a perfect absorber with that gap, a film's efficiency would be 25.4%.", "Spin–orbit coupling, which is left out, narrows the least direct gap by 0.20 eV, and may move the onsets by as much. The absorption at 589 nm could then be much stronger."]}, "run_times": {"this_property": ["HSE06 single point with band energies (10 atoms, 4×4×4 k-mesh, bands at 1 k-point): 9 s on 16 vCPUs (AMD EPYC).", "r²SCAN+rVV10 single point with independent-particle optics (10 atoms, 80 k-points, 101 bands, k·p interpolation between the k-points): 32 s on 4 vCPUs (Intel Xeon).", "r²SCAN+rVV10 single point with independent-particle optics (10 atoms, 80 k-points, 1 k-point for the optics, 19 empty bands): 14 s on 4 vCPUs (Intel Xeon).", "Together these used 5.5 vCPU-minutes."]}}